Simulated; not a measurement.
{"formula": "ZrNi4Ir", "space_group": "F-43m", "property": "Bader charges", "method": {"name": "r²SCAN, with Bader's analysis of the density", "program": "our DFT code", "known_error": "In our tests on over 100 crystals, our DFT code's and VASP's mean charges of an element differed by 0.01 e in the median, and by about 0.3 e at most, in perchlorates, where our DFT code's match a calculation with all the electrons."}, "notes": ["A Bader charge is not an oxidation state: in a salt it's usually smaller, and in an alloy it also counts how the atoms share the space.", "Our own script averages the atoms' charges, and gives any maximum of the density on a bond between two like atoms of a non-metal or metalloid to those atoms.", "Electrons between the atoms, as in an electride, count as an atom's unless the density has a maximum there.", "The values leave out spin–orbit coupling."], "caution": "The crystal's structure or ground state is in some doubt; see the notes after the results.", "values": {"mean_charges_e": {"Zr": 1.78, "Ni": -0.21, "Ir": -0.94}, "mean_basin_volumes_Å3": {"Zr": 11.9, "Ni": 11.1, "Ir": 19.1}}, "structure": {"cell": {"a": 6.707}, "sites": [["Zr", "4a", 0, 0, 0], ["Ni", "16e", 0.6233, 0.6233, 0.6233], ["Ir", "4c", 0.25, 0.25, 0.25]], "relaxed_in": "r²SCAN", "starting_structure": "a calculated one, made by putting other elements into a structure from the Materials Project or the Crystallography Open Database and relaxing it with the learned potential PET-OMat"}, "ground_state": {"method": "r²SCAN", "program": "our DFT code", "energy_above_hull_meV_per_atom": 0, "magnetic_order": "ferromagnetic"}, "notes_on_the_results": {"notes": ["The remaining notes are on the crystal's structure and ground state.", "DFT often gives a metal weak moments that the real one lacks, so this one's may not be real."]}, "run_times": {"this_property": ["Our DFT code, r²SCAN single point with Bader charges (6 atoms, 12×12×12 k-mesh, spin-polarised): 55 s on 4 vCPUs (AMD EPYC)."]}}